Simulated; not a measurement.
{"material": "amorphous Si₉₀Mg₁₀ oxide", "nominal_atomic_percent": {"Mg": 3.45, "O": 65.52, "Si": 31.03}, "how_its_cells_were_made": "The learned potential PET-MAD-S 1.6 cooled 6 melts of about 100 atoms (starting temperature 4200 to 4500 K) at 92 to 99 K/ps, with its pressure corrected to DFT's, to 45% of their starting temperature, and then to 300 K in a few ps. VASP, in r²SCAN+rVV10 without spin, then relaxed each glass's atoms and volume at 0 K. Springs kept the hot anions from pairing. So fast a quench leaves more disorder than a real glass has, and the composition may really crystallise or unmix.", "cell": "Number 6 of 6. One cell's values scatter about the glass's.", "atoms_in_the_cell": {"Mg": 4, "O": 66, "Si": 31}, "structure": {"method": "A learned potential's quench, last relaxed in r²SCAN+rVV10 by our DFT code.", "cubic_cell_side_angstrom": 11.21, "positions_angstrom": {"Mg": [[2.83, 8.4, 2.53], [2.91, 5.76, 1.6], [3.43, 1.08, 5.89], [4.25, 7.56, 9.36]], "O": [[4.19, 7.38, 1.53], [5.76, 4.26, 4.81], [3.49, 10.16, 6.23], [6.54, 10.46, 4.39], [0.92, 9.82, 5.07], [1.42, 5.85, 5.38], [5.88, 0.67, 9.77], [5.21, 1.37, 5.38], [5.65, 6.28, 9.65], [4.03, 6.16, 6.11], [1.0, 10.91, 2.29], [4.44, 3.45, 2.57], [10.45, 5.92, 3.3], [7.85, 1.52, 4.68], [0.46, 9.67, 0.05], [10.77, 0.12, 9.26], [1.46, 6.94, 2.14], [8.14, 8.44, 4.73], [4.92, 1.81, 0.59], [7.31, 0.43, 0.68], [2.16, 8.21, 6.68], [0.31, 6.7, 7.64], [8.71, 3.43, 8.99], [6.61, 6.08, 6.5], [2.98, 10.0, 3.69], [1.97, 1.04, 4.58], [8.6, 8.33, 7.37], [6.81, 7.03, 0.63], [7.87, 3.78, 6.52], [10.82, 8.63, 2.44], [9.77, 10.15, 5.98], [6.39, 8.43, 2.68], [11.2, 5.6, 9.96], [5.57, 8.02, 5.01], [5.53, 10.71, 7.5], [3.25, 1.05, 2.3], [9.69, 10.68, 1.28], [2.26, 6.97, 9.2], [7.09, 2.86, 10.92], [5.92, 1.3, 2.89], [7.0, 1.73, 7.74], [8.51, 6.29, 10.01], [9.41, 1.71, 11.0], [9.81, 3.33, 4.05], [10.47, 7.65, 5.52], [3.61, 9.4, 8.97], [3.46, 5.41, 3.71], [0.56, 2.39, 8.6], [0.5, 0.48, 6.8], [0.75, 9.12, 8.7], [7.09, 8.4, 9.58], [9.38, 4.29, 0.17], [5.04, 8.11, 7.47], [7.93, 10.64, 8.53], [5.82, 5.74, 2.66], [2.05, 4.5, 8.62], [8.96, 1.69, 2.35], [10.29, 5.09, 5.83], [9.6, 9.04, 9.76], [2.99, 2.29, 7.33], [2.39, 5.14, 11.14], [2.83, 7.83, 4.43], [10.43, 0.79, 4.38], [9.57, 1.75, 7.31], [8.11, 5.31, 4.42], [10.23, 6.71, 0.85]], "Si": [[9.82, 5.76, 10.82], [8.31, 9.08, 8.78], [1.41, 7.83, 8.05], [5.79, 7.17, 1.85], [6.69, 8.89, 4.2], [1.93, 3.02, 8.15], [10.89, 1.13, 8.02], [6.34, 0.88, 4.42], [11.01, 9.81, 9.78], [6.59, 0.31, 8.37], [7.09, 4.82, 5.59], [9.24, 8.64, 5.9], [6.99, 6.89, 10.23], [2.89, 6.31, 4.98], [4.61, 1.87, 2.16], [5.37, 7.07, 6.29], [11.05, 7.02, 2.21], [4.96, 4.67, 3.48], [2.24, 0.22, 3.26], [8.66, 3.1, 10.58], [9.26, 1.81, 3.92], [6.3, 1.44, 11.1], [2.44, 9.25, 5.29], [11.1, 9.97, 1.56], [8.85, 0.81, 1.03], [1.61, 5.54, 9.84], [11.08, 10.99, 5.47], [0.03, 6.35, 6.1], [4.33, 9.64, 7.6], [9.68, 4.91, 4.32], [8.28, 2.69, 7.62]]}}, "density": {"method": "The volume that VASP's r²SCAN+rVV10 gave after the learned potential's quench.", "known_error": "It was 4% from the measured density (root mean square) in 45 oxide glasses and dense films.", "g_per_cm3": 2.39}, "thermal_conductivity": {"method": "Calculated by the harmonic theory of Allen and Feldman, in r²SCAN+rVV10 without spin, by our plane-wave PAW DFT code. That relaxed the cell's atoms again at its volume, to 0.003 eV/Å, and found its force constants by perturbation theory, at 500 eV and Γ. They were interpolated to 4×4×4 wavevectors, with the long-ranged forces of the Born charges. A mode's diffusivity sums its couplings to the others by the heat flux, and we gave that sum's delta function a Gaussian's standard deviation of 1.5 meV, which is four spacings of the lower half of the modes. The modes have Bose–Einstein statistics, and the structure is frozen at every temperature. Anharmonicity, the long free paths of sound waves, any electrons' heat and a film's interfaces are left out.", "known_error": "It usually reads low, and it failed its check on films. For about 55 bulk oxide glasses at room temperature, it gave a median 0.8 of the measured value, and 0.65 to 1.1 for eight in ten. About a quarter of those were measured as diffusivities, which we multiplied by our own heat capacities. For 19 oxide and nitride films the median was 0.8 too, but that range was 0.5 to 1.6, and it predicted the changes between one laboratory's films no better than assuming none. In–Zn and In–Ga–Zn oxides read 0.45 to 0.75, and no oxide of Hf or Zr could be checked. Other temperatures are nearly unchecked, and the cold values can be much lower still, as Si₃N₄'s was at 100 K.", "at_300_k_w_per_m_k": 0.989, "along_x_y_and_z_at_300_k_w_per_m_k": [0.967, 1.04, 0.956], "by_temperature_w_per_m_k": {"100 K": 0.476, "150 K": 0.676, "200 K": 0.815, "250 K": 0.914, "300 K": 0.989, "400 K": 1.09, "500 K": 1.15, "600 K": 1.19}}, "dielectric_response": {"method": "Perturbation theory in r²SCAN+rVV10 by our DFT code, on a shifted 2×2×2 mesh, with the ions' part from the harmonic modes at Γ. One soft mode can dominate that part in a cell.", "known_error": "These weren't themselves checked against measurements. In 356 oxide cells both constants were a median 2% above those of a method in VASP, whose static constant erred by about 25% against measured oxides. That one was 1.6 to 1.8 times too high for five of nine films with much La or Zr, and only 0.4 to 0.6 of the four highest measured constants, those of Nb₂O₅, SrTa₂O₆, LaLuO₃ and a bismuth borate.", "electronic_dielectric_constant": 2.27, "static_dielectric_constant": 4.6, "mean_born_charges_e": {"Mg": 1.98, "O": -1.64, "Si": 3.23}}, "run_times": ["r²SCAN+rVV10 relaxation, perturbation theory with a field and Allen–Feldman sums in our DFT code (101 atoms): 427 s on 16 vCPUs (AMD EPYC)."]}